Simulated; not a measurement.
{"formula": "PdCrO4", "space_group": "Cmmm", "property": "band gap", "method": {"name": "HSE06, without phonons or spin–orbit coupling", "program": "dft", "known_error": "In our tests on 44 magnetic insulators of 3d metals, HSE06 missed the measured gap, mostly an edge of absorption, by 0.7 eV on average, and was usually too wide."}, "notes": ["Whether the gap is direct is judged in the zone of the magnetic cell, which is twice as large as the crystal's primitive cell and folds its bands.", "HSE06 can hold up moments and open a false gap in a compound that is really a metal, as many with one d electron or a mixed valence are.", "The remaining notes are on the crystal's structure and ground state.", "r²SCAN can choose the wrong magnetic order, or give one to a crystal that really has none."], "caution": "The crystal's structure or ground state is in some doubt; see the notes after the results.", "structure": {"cell": {"a": 6.341, "b": 6.268, "c": 3.009}, "sites": [["Pd", "2a", 0, 0, 0], ["Cr", "2c", 0.5, 0, 0.5], ["O", "4g", 0.3127, 0, 0], ["O", "4j", 0, 0.2046, 0.5]], "relaxed_in": "r²SCAN", "starting_structure": "a calculated one, made by putting other elements into a structure from the Materials Project or the Crystallography Open Database and relaxing it with the learned potential PET-OMat"}, "values": {"band_gap_eV": 1.47, "gap_type": "indirect", "least_direct_gap_eV": 1.75}, "ground_state": {"method": "r²SCAN", "program": "dft", "energy_above_hull_meV_per_atom": 37, "band_gap_eV": 0.23, "magnetic_order": "antiferromagnetic"}, "notes_on_the_results": {"notes": ["The remaining notes are on the crystal's structure and ground state.", "Another structure of this formula, one built by analogy with a form of NiCrO₄, in space group Cmcm, lies 15 meV per atom below the crystal."]}, "run_times": {"this_property": ["HSE06 single point with band energies (12 atoms, 64 k-points, bands at 3 k-points, spin-polarised): 26 s on 16 vCPUs (Intel Xeon)."]}}